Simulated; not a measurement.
{"formula": "Y5ScMg6", "space_group": "Cmmm", "property": "Bader charges", "method": {"name": "r²SCAN, with Bader's analysis of the density", "program": "our DFT code", "known_error": "In our tests on over 100 crystals, our DFT code's and VASP's mean charges of an element differed by 0.01 e in the median, and by about 0.3 e at most, in perchlorates, where our DFT code's match a calculation with all the electrons."}, "notes": ["Sites are numbered by element in the order of the structure's list, and are given only where an element's atoms differ by 0.05 e or more.", "A Bader charge is not an oxidation state: in a salt it's usually smaller, and in an alloy it also counts how the atoms share the space.", "Our own script averages the atoms' charges, and gives any maximum of the density on a bond between two like atoms of a non-metal or metalloid to those atoms.", "Electrons between the atoms, as in an electride, count as an atom's unless the density has a maximum there."], "caution": "The crystal's structure or ground state is in some doubt; see the notes after the results.", "values": {"mean_charges_e": {"Y": 0.99, "Sc": 0.9, "Mg": -0.97}, "charges_of_unlike_sites_e": {"Mg1": -0.9, "Mg2": -1.01}, "mean_basin_volumes_Å3": {"Y": 23.7, "Sc": 19.8, "Mg": 31.0}}, "structure": {"cell": {"a": 5.338, "b": 16.031, "c": 7.577}, "sites": [["Y", "2a", 0, 0, 0], ["Y", "4i", 0, 0.3303, 0], ["Y", "4j", 0, 0.3343, 0.5], ["Sc", "2d", 0, 0, 0.5], ["Mg", "4l", 0, 0.5, 0.2574], ["Mg", "8n", 0, 0.1629, 0.2568]], "relaxed_in": "r²SCAN", "starting_structure": "a calculated one from the Alexandria database"}, "ground_state": {"method": "r²SCAN", "program": "our DFT code", "energy_above_hull_meV_per_atom": 7, "magnetic_order": "ferromagnetic", "kind_of_order_is_decided_in_this_method": false}, "notes_on_the_results": {"notes": ["The remaining notes are on the crystal's structure and ground state.", "The magnetic order is undecided, since the lowest states are too close to rank with confidence. DFT often gives a metal weak moments that the real one lacks, so this one's may not be real."]}, "run_times": {"this_property": ["Our DFT code, r²SCAN single point with Bader charges (12 atoms, 270 k-points, spin-polarised): 9.2 min on 16 vCPUs (AMD EPYC)."]}}